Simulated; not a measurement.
{"title": "CHF₃ breaking its C–F bond, on bare Cu(100)", "sort": "an etchant's dissociation", "process": "chemical etching, by neutral molecules or atoms in a vacuum, with no ions, light or solvent", "equation": "the surface + CHF₃(g) → CHF₂ (on 1 Cu) + F (on 3 Cu)", "notation": "A star marks an atom that is bound to the rest of the solid, a dot a dangling bond, and (g) one molecule or atom in the gas.", "surface": "bare Cu(100).", "molecules": ["CHF₃, trifluoromethane"], "series": [{"series": "A molecule breaks one of its bonds on a bare surface (the surface: bare Cu(100))", "what_changes": "the etchant", "here": "CHF₃"}, {"series": "A molecule breaks one of its bonds on a bare surface (the etchant: CHF₃)", "what_changes": "the surface and its site", "here": "bare Cu(100)"}], "method": {"slab": "The slab was cut from the bulk crystal, with 4 atomic layers. The lowest 2 are held at the bulk's places. For this record DFT relaxed all but the 32 held atoms of the slab's 64 (Cu₆₄), in a periodic cell of 10.07 by 10.07 Å at 90° (1.01 nm²) that is 22.5 Å high.", "dft": "Plane-wave PAW DFT, with a cutoff of 570 eV (around which the plane waves fade out), a 4×4 mesh of k-points shifted from Γ by 0.5 and 0.5 of a step, Gaussian smearing of 0.2 eV and a dipole correction. Each gas is one molecule in a box, at the same cutoff. Structures were converged on r²SCAN+rVV10's own forces, to 0.03 eV/Å unless a doubt says otherwise, by our optimiser, in which a learned potential only chooses the next point. Each energy is then a single point with a search for lower electronic states, magnetic ones included. The values in rev-vdW-DF2 and RPBE are such single points on r²SCAN+rVV10's structures, and not those methods' own minima or saddles. RPBE has no dispersion term, so can put a state that dispersion binds, as it does a large adsorbed molecule, far too high.", "search": "Paths were searched with the potential PET-MAD (PET-MAD-S 1.6, learned from r²SCAN without spin), with D3(BJ) added. From 3 choices of reacting atoms it relaxed 100 poses with the bonds half made, tried to climb from 18 of them to saddles, and drove the bonds from 10 other starts, and found 23 paths, repeats included. The choices were of these sorts: with only F drawn to Cu; with F drawn to Cu and C to Cu. 3 of the lowest paths were then tried in DFT. The record gives one that runs downhill from the gas if there is one, and otherwise the lowest, preferring those without side reactions. Each saddle has a negative curvature in DFT, and was followed down on both sides. A lower path, or another reaction altogether, may exist. Any barrier between the gas and the path's start wasn't searched for in DFT. Beside those counts, a second search from 40 new starts, with another learned potential, offered DFT no further path. The lowest product was sought from poses of the whole gas, and then by 406 relaxations in another learned potential, with the fragments set down at random sites or as in like cases' products. DFT relaxed 4 of the forms that those searches gave. The times that are listed leave out those searches' runs on the potentials.", "zero_point_terms": "They are harmonic, from the vibrations of 7 atoms at and around the reacting bonds, with all the others held.", "warnings": "The optimiser's points go through the program's interface for dynamics, which can warn of a trajectory's energy whenever the search jumps to an unrelated structure. A real change of electronic state at a given structure shows against its single point, and is then listed as a doubt."}, "known_errors": ["This sort of step hasn't been checked against measurements. Where 17 saddles from the same search were set against experiments, mostly for small molecules on silicon and metals, r²SCAN+rVV10's energy from the gas was off by 0.38 eV on average (70% of their mean size), and too low in 16. In a related check of 14 measured bonds of H, O, Cl and I atoms to metals, r²SCAN+rVV10 overbound by a mean 12% (28% in the four with a halogen), where RPBE erred by 5%.", "In a random 44 steps with a whole barrier, a harder search from another seed moved that by a mean 0.04 eV (3%), and lowered no highest saddle by over 0.05 eV, but in two it found only a barrier 0.3 or 0.5 eV (5 or 48%) higher. Of eight with a partial or stray path, it lowered one by 1.05 eV (75% of those barriers' mean). Of 11 with no barrier, it gave a saddle in one. ", "Energies are electronic ones, extrapolated to no smearing, with no zero-point, thermal or entropy terms and no spin–orbit coupling. They hold for this slab and coverage, and the slab's size wasn't varied for this case."], "reacting_bonds": {"mechanism_searched": "One C–F bond parts. The halves were drawn towards open atoms of the surface, but are free to end anywhere, or to part further.", "site_and_mechanism": "with F drawn to Cu and C to Cu", "bonds_to_break": ["F67–C65"], "pairs_that_the_search_drew_together": ["Cu49–F67", "Cu54–C65"]}, "outcome": "One saddle was found on the path. The lowest product found with no other bond of the gas parted is CHF₂ (on 2 Cu) + F (on 2 Cu).", "values": [{"quantity": "barrier", "definition": "The energy of the saddle less that of the path's start.", "eV": {"r²SCAN+rVV10": 1.53, "rev-vdW-DF2": 1.55, "RPBE": 1.69}, "agreement": "The slab's 2 methods with dispersion span 0.02 eV, or 1% of r²SCAN+rVV10's value.", "zero_point_term_to_add_eV": {"r²SCAN+rVV10": -0.12}}, {"quantity": "saddle's energy from the gas", "definition": "The energy of the saddle less that of the reactants apart. It's negative where the saddle lies below the gas's level.", "eV": {"r²SCAN+rVV10": 1.29, "rev-vdW-DF2": 1.42, "RPBE": 1.89}, "agreement": "The slab's 2 methods with dispersion agree on the sign, and span 0.13 eV, or 10% of r²SCAN+rVV10's value. RPBE, without dispersion, has the same sign as r²SCAN+rVV10.", "zero_point_term_to_add_eV": {"r²SCAN+rVV10": -0.11}}, {"quantity": "reverse barrier", "definition": "The energy of the saddle less that of the path's end.", "eV": {"r²SCAN+rVV10": 1.59, "rev-vdW-DF2": 1.26, "RPBE": 0.97}, "agreement": "The slab's 2 methods with dispersion span 0.33 eV, or 21% of r²SCAN+rVV10's value.", "zero_point_term_to_add_eV": {"r²SCAN+rVV10": -0.02}}, {"quantity": "largest rise", "definition": "Each method's own largest rise from one state to a later one, between the reactants and the products, among the states that it calculated. In r²SCAN+rVV10 it's from the path's start to the saddle.", "eV": {"r²SCAN+rVV10": 1.53, "rev-vdW-DF2": 1.55, "RPBE": 1.89}, "agreement": "The slab's 2 methods with dispersion span 0.02 eV, or 1% of r²SCAN+rVV10's value.", "zero_point_term_to_add_eV": {"r²SCAN+rVV10": -0.12}}, {"quantity": "adsorption energy", "definition": "The energy of the path's start less that of the reactants apart. It's negative where the gas binds, before it reacts. Only places near the reacting sites were searched.", "eV": {"r²SCAN+rVV10": -0.24, "rev-vdW-DF2": -0.13, "RPBE": 0.2}, "agreement": "The slab's 2 methods with dispersion agree on the sign, and span 0.11 eV, or 46% of r²SCAN+rVV10's value. RPBE, without dispersion, has the opposite sign to r²SCAN+rVV10.", "zero_point_term_to_add_eV": {"r²SCAN+rVV10": 0.01}}, {"quantity": "reaction energy", "definition": "The energy of the path's end less that of the reactants apart. It's negative where the step releases energy. The product is the minimum in which this path ends, and may not be the lowest.", "eV": {"r²SCAN+rVV10": -0.3, "rev-vdW-DF2": 0.17, "RPBE": 0.91}, "agreement": "The slab's 2 methods with dispersion disagree on the sign, and span 0.47 eV, or 157% of r²SCAN+rVV10's value. RPBE, without dispersion, has the opposite sign to r²SCAN+rVV10.", "zero_point_term_to_add_eV": {"r²SCAN+rVV10": -0.09}}, {"quantity": "reaction energy to the lowest product found", "definition": "The energy of the same bond's splitting, to the lowest product of a separate search over sites and conformers, which a learned potential proposed and DFT relaxed. No path to that product was calculated. This case's series take this value. In it C65 is bonded to H66, F68, F69 and Cu49; F67 is bonded to Cu56 and Cu53.", "eV": {"r²SCAN+rVV10": -0.38, "rev-vdW-DF2": 0.06, "RPBE": 0.8}, "agreement": "The slab's 2 methods with dispersion disagree on the sign, and span 0.44 eV, or 116% of r²SCAN+rVV10's value. RPBE, without dispersion, has the opposite sign to r²SCAN+rVV10."}], "rate_constants": {"about": "log₁₀ of rates in s⁻¹ over one saddle at one site, by harmonic transition-state theory. Each takes its method's energies, and r²SCAN+rVV10's quantum vibrations of the atoms that the zero-point terms cover, with those under 50 cm⁻¹ raised to that. The spread is that of the methods with dispersion. It isn't the whole error, since tunnelling, other paths, anharmonic motion and the other atoms' entropy are left out. None is given where a barrier is too low for the theory, or from a molecule that the method binds by under 3kT. They haven't been checked against measurements, and aren't rates of growth or etching.", "tables": [{"of": "From the gas over the saddle. It's for a free site and an ideal gas at 1 Torr, and holds while adsorbed molecules mostly desorb again. None is given where they would mostly fill the site.", "rates": [{"celsius": 25, "log10_per_second": {"r²SCAN+rVV10": -17.9, "rev-vdW-DF2": -20.2, "RPBE": -28.0}, "spread_in_decades": 2.3}, {"celsius": 250, "log10_per_second": {"r²SCAN+rVV10": -8.7, "rev-vdW-DF2": -10.0, "RPBE": -14.4}, "spread_in_decades": 1.3}, {"celsius": 600, "log10_per_second": {"r²SCAN+rVV10": -3.4, "rev-vdW-DF2": -4.2, "RPBE": -6.9}, "spread_in_decades": 0.8}]}, {"of": "From the path's start over the saddle. The molecule can desorb instead, so this doesn't rank gases by how readily they react.", "rates": [{"celsius": 25, "log10_per_second": {"r²SCAN+rVV10": -11.4, "rev-vdW-DF2": -11.7, "RPBE": null}, "spread_in_decades": 0.3}, {"celsius": 250, "log10_per_second": {"r²SCAN+rVV10": -0.8, "rev-vdW-DF2": null, "RPBE": null}}, {"celsius": 600, "log10_per_second": {"r²SCAN+rVV10": 4.9, "rev-vdW-DF2": null, "RPBE": null}}]}, {"of": "Backwards from the path's end over the saddle.", "rates": [{"celsius": 25, "log10_per_second": {"r²SCAN+rVV10": -13.5, "rev-vdW-DF2": -7.9, "RPBE": -3.1}, "spread_in_decades": 5.6}, {"celsius": 250, "log10_per_second": {"r²SCAN+rVV10": -1.9, "rev-vdW-DF2": 1.3, "RPBE": 4.0}, "spread_in_decades": 3.2}, {"celsius": 600, "log10_per_second": {"r²SCAN+rVV10": 4.3, "rev-vdW-DF2": 6.2, "RPBE": 7.8}, "spread_in_decades": 1.9}]}]}, "notes": ["Where two minima follow each other on the path, the saddle between them wasn't located. They can differ in conformation or in bonding."], "states": {"about": "All of these are r²SCAN+rVV10's, unless a key names another method. An atom's number is its place in the cell, and a bonded neighbour is any atom within about 1.3 times the sum of the covalent radii, which at a saddle can be a mere contact. Energies count from the surface before the step, with any arriving gas far away. An imaginary wavenumber is from DFT's curvature along a direction that the optimiser's model gave, so its size is a lower limit. Stiff vibrations are the harmonic ones above 1300 cm⁻¹, of the atoms around the reacting bonds alone. Atoms' moments are Hirshfeld's. Where a molecule has no bound empty level, its LUMO is a state of its box. A d band's centre is taken from 10 eV below the Fermi level to 5 eV above. The dipole is the whole cell's, and is positive where its positive end is on top.", "in_order": [{"state": "the surface before the step", "is": "a minimum", "bonded_neighbours_Å": {"Cu49": "8 Cu at 2.49 to 2.52", "Cu54": "8 Cu at 2.49 to 2.52"}, "bader_charges_e": {"Cu49": -0.02, "Cu54": -0.02}, "work_function_eV": 4.66, "d_band_centres_from_the_fermi_level_eV": {"Cu49": -2.52, "Cu54": -2.52}, "dipole_e_Å": 0.01}, {"state": "the arriving gas", "is": "a molecule of CHF₃", "lengths_Å": {"F67–C65": 1.34}, "stiff_vibrations_per_cm": [1378, 1383, 3103], "bonded_neighbours_Å": {"C65": "H66 1.09, F68 1.34, F67 1.34, F69 1.34", "F67": "C65 1.34"}, "bader_charges_e": {"C65": 1.93, "F67": -0.67}, "homo_lumo_gap_eV": {"r²SCAN+rVV10": 9.86}}, {"state": "the path's start", "is": "a minimum", "energy_eV": -0.24, "lengths_Å": {"F67–C65": 1.35, "Cu49–F67": 2.87, "Cu54–C65": 3.92}, "stiff_vibrations_per_cm": [1366, 1379, 3073], "bonded_neighbours_Å": {"Cu49": "8 Cu at 2.49 to 2.53", "Cu54": "8 Cu at 2.48 to 2.52", "C65": "H66 1.09, F69 1.33, F68 1.34, F67 1.35", "F67": "C65 1.35"}, "bader_charges_e": {"Cu49": 0.02, "Cu54": -0.04, "C65": 1.9, "F67": -0.69, "sum over the atoms from the gas": -0.05}, "work_function_eV": 4.71, "dipole_e_Å": -0.02}, {"state": "intermediate 1", "is": "a minimum", "energy_eV": -0.24, "lengths_Å": {"F67–C65": 1.34, "Cu49–F67": 3.49, "Cu54–C65": 3.57}}, {"state": "the saddle", "is": "a saddle", "energy_eV": 1.29, "lengths_Å": {"F67–C65": 2.1, "Cu49–F67": 2.02, "Cu54–C65": 3.68}, "imaginary_wavenumber_per_cm": 315, "stiff_vibrations_per_cm": [1366, 3161], "bonded_neighbours_Å": {"Cu49": "F67 2.02, 8 Cu at 2.48 to 2.63", "Cu54": "8 Cu at 2.46 to 2.56", "C65": "H66 1.08, F69 1.30, F68 1.30", "F67": "Cu49 2.02, Cu53 2.03"}, "bader_charges_e": {"Cu49": 0.21, "Cu54": -0.04, "C65": 1.47, "F67": -0.7, "sum over the atoms from the gas": -0.43}, "moments_muB": {"cell": 0.58, "Cu49": -0.01, "Cu54": 0.0, "C65": 0.38, "F67": 0.02}, "work_function_eV": 4.34, "dipole_e_Å": 0.18, "other_bonds_since_the_reactants": "Cu53–F67 formed"}, {"state": "the path's end", "is": "a minimum", "energy_eV": -0.3, "lengths_Å": {"F67–C65": 3.78, "Cu49–F67": 2.11, "Cu54–C65": 1.96}, "stiff_vibrations_per_cm": [1323, 3028], "bonded_neighbours_Å": {"Cu49": "F67 2.11, 8 Cu at 2.45 to 2.61", "Cu54": "C65 1.96, 8 Cu at 2.48 to 2.58", "C65": "H66 1.09, F69 1.40, F68 1.42, Cu54 1.96", "F67": "Cu52 2.07, Cu49 2.11, Cu56 2.24"}, "bader_charges_e": {"Cu49": 0.19, "Cu54": 0.13, "C65": 0.84, "F67": -0.73, "sum over the atoms from the gas": -1.19}, "work_function_eV": 4.82, "dipole_e_Å": -0.11, "other_bonds_since_the_reactants": "Cu52–F67 and Cu56–F67 formed"}]}, "structures": {"about": "Positions in Å of the reacting groups and the atoms that hold them, with the vacuum along +z. The minima and saddles are r²SCAN+rVV10's. The slab is periodic in its plane, so two bonded atoms may be printed a cell apart.", "the path's start": "Cu49 5.04 5.03 11.32; Cu52 5.04 2.51 11.31; Cu53 7.56 5.04 11.31; Cu54 7.56 7.55 11.31; Cu56 7.55 2.52 11.31; C65 5.78 6.27 14.56; H66 6.76 6.26 14.08; F67 5.07 5.20 14.18; F68 5.09 7.37 14.21; F69 5.89 6.25 15.89", "the saddle": "Cu49 4.98 5.03 11.39; Cu52 5.03 2.48 11.30; Cu53 7.61 5.03 11.39; Cu54 7.56 7.59 11.29; Cu56 7.56 2.48 11.30; C65 6.35 6.40 14.54; H66 7.10 7.12 14.24; F67 6.29 5.07 12.92; F68 5.10 6.78 14.56; F69 6.64 5.58 15.51", "the path's end": "Cu49 4.99 5.03 11.35; Cu52 4.98 2.45 11.35; Cu53 7.60 5.06 11.37; Cu54 7.59 7.61 11.41; Cu56 7.57 2.51 11.34; C65 7.19 7.24 13.29; H66 7.62 7.90 14.05; F67 6.11 3.70 12.55; F68 5.80 7.27 13.54; F69 7.57 5.94 13.65"}, "run_times": ["search for the step's paths with the learned potential PET-MAD and D3(BJ) (69 atoms): 1,984 s on 16 vCPUs (AMD EPYC).", "starts for a second search with the learned potential PET-MAD and D3(BJ) (69 atoms): 241 s on 8 vCPUs (AMD EPYC).", "searches for saddles and their ends with a learned potential, and not DFT (69 atoms): 85 s on one shared H100.", "r²SCAN+rVV10 relaxation, with the learned potential PET-MAD choosing the steps, 6 runs (64 to 69 atoms): 100 to 453 s each on 16 vCPUs (AMD EPYC, AMD EPYC 9755, Intel Xeon 6975P-C).", "r²SCAN+rVV10 single point, with a search for lower electronic states, 9 runs (64 to 69 atoms): 668 to 1,232 s each on 16 vCPUs (AMD EPYC, AMD EPYC 9755, Intel Xeon, Intel Xeon 6975P-C).", "r²SCAN+rVV10 relaxation of a molecule in the DFT code, with the learned potential PET-MAD choosing the steps (5 atoms): 20 s on 8 vCPUs (AMD EPYC).", "r²SCAN+rVV10 single point of a molecule in the DFT code, with a search for lower electronic states (5 atoms): 22 s on 8 vCPUs (AMD EPYC).", "r²SCAN+rVV10 search for saddles and their ends in the DFT code, with the learned potential PET-MAD choosing the steps (69 atoms): 6,324 s on 16 vCPUs (Intel Xeon).", "r²SCAN+rVV10 search for saddles and their ends in the DFT code, with the learned potential PET-MAD choosing the steps (69 atoms): 35,485 s on 32 vCPUs (Intel Xeon).", "r²SCAN+rVV10 single point, with a search for lower electronic states, 4 runs (69 atoms): 297 to 849 s each on 32 vCPUs (AMD EPYC, Intel Xeon).", "rev-vdW-DF2 single point, with a search for lower electronic states, 2 runs (64 to 69 atoms): 350 to 894 s each on 16 vCPUs (AMD EPYC, Intel Xeon 6975P-C).", "RPBE single point, with a search for lower electronic states, 2 runs (64 to 69 atoms): 296 to 694 s each on 16 vCPUs (AMD EPYC, AMD EPYC 9755).", "rev-vdW-DF2 single point of a molecule in the DFT code, with a search for lower electronic states (5 atoms): 11 s on 8 vCPUs (AMD EPYC).", "RPBE single point of a molecule in the DFT code, with a search for lower electronic states (5 atoms): 7 s on 8 vCPUs (AMD EPYC).", "rev-vdW-DF2 single points on 3 structures in the DFT code, with a search for lower electronic states (69 atoms): 1,226 s on 32 vCPUs (Intel Xeon).", "RPBE single points on 3 structures in the DFT code, with a search for lower electronic states (69 atoms): 775 s on 32 vCPUs (Intel Xeon).", "r²SCAN+rVV10 force constants by finite differences in the DFT code, 3 runs (64 to 69 atoms): 835 to 3,286 s each on 16 vCPUs (Intel Xeon, Intel Xeon 6975P-C).", "r²SCAN+rVV10 force constants by finite differences in the DFT code (5 atoms): 59 s on 8 vCPUs (AMD EPYC).", "r²SCAN+rVV10 force constants by finite differences in the DFT code (69 atoms): 5,702 s on 32 vCPUs (Intel Xeon)."]}